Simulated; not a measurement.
{"formula": "La4SbTe7", "space_group": "P-4m2", "property": "Bader charges", "method": {"name": "r²SCAN+rVV10, with Bader's analysis of the density", "program": "our DFT code", "known_error": "In our tests on over 100 crystals, our DFT code's and VASP's mean charges of an element differed by 0.01 e in the median, and by about 0.3 e at most, in perchlorates, where our DFT code's match a calculation with all the electrons."}, "notes": ["Sites are numbered by element in the order of the structure's list, and are given only where an element's atoms differ by 0.05 e or more.", "A Bader charge is not an oxidation state: in a salt it's usually smaller, and in an alloy it also counts how the atoms share the space.", "Our own script averages the atoms' charges, and gives any maximum of the density on a bond between two like atoms of a non-metal or metalloid to those atoms.", "Electrons between the atoms, as in an electride, count as an atom's unless the density has a maximum there.", "The values leave out spin–orbit coupling."], "values": {"mean_charges_e": {"La": 1.69, "Sb": -0.45, "Te": -0.9}, "charges_of_unlike_sites_e": {"Te1": -0.64, "Te2": -0.55, "Te3": -0.55, "Te4": -1.14, "Te5": -1.15}, "mean_basin_volumes_Å3": {"La": 22.6, "Sb": 31.8, "Te": 36.7}}, "structure": {"cell": {"a": 4.504, "c": 18.696}, "sites": [["La", "2g", 0, 0.5, 0.1388], ["La", "2g", 0, 0.5, 0.6362], ["Sb", "1a", 0, 0, 0], ["Te", "1b", 0.5, 0.5, 0], ["Te", "1c", 0.5, 0.5, 0.5], ["Te", "1d", 0, 0, 0.5], ["Te", "2g", 0, 0.5, 0.3176], ["Te", "2g", 0, 0.5, 0.8142]], "relaxed_in": "r²SCAN+rVV10", "starting_structure": "a calculated one from the Materials Project"}, "ground_state": {"method": "r²SCAN+rVV10", "program": "our DFT code", "energy_above_hull_meV_per_atom": 1, "magnetic_order": "none"}, "run_times": {"this_property": ["Our DFT code, r²SCAN+rVV10 single point with Bader charges (12 atoms, 256 k-points): 23 s on 16 vCPUs (AMD EPYC)."]}}